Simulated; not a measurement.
{"material": "amorphous SiO₂/largely crystalline HfO₂ with an oxide layer of 75% Sr and 25% In", "family": "dipole layers between amorphous silica and largely crystalline hafnia", "design": {"dopant": "Sr", "codopant": "In", "share": 25}, "added_cations_1e14_per_cm2": {"In": 1.81, "Sr": 5.44}, "method": "Learned potentials made this structure. NEP89 quenched the two films, and PET-MAD relaxed them, and then, with every mass set to 25 u, melted the middle of the stack at 5000 K, held it at 3200 K for 4.5 ps, cooled it to 1400 K in 9 ps and then to 100 K, and relaxed it. r²SCAN at 500 eV (PAW, Γ point, dipole correction) then relaxed it for up to 12 steps, towards 0.12 eV/Å. Atoms tagged 0 stayed where the potentials put them, and those tagged 2 moved as one body. The undoped stacks' and crystalline oxides' values were calculated beforehand in the DFT code, with the same PAW files. A threshold shift is the vacuum step of a blank, which is the same stack with a layer of HfO₂, less this stack's.", "check_against_measurements": "This method missed its check: for six elements, differences between mean shifts were 0.32 V off, where 0.25 was allowed and predicting no change gives 0.44. That supports a large change's direction, and not its size. The other quantities are unchecked. No measured shift was compared for In. Measured with Sr alone, in other stacks: the most negative of five caps of unknown dose (Kirsch et al., Applied Physics Letters, 2008), whose shifts were 0.25 to 0.6 V in size (Sivasubramani et al., VLSI Symposium 2007).", "limits": "There is no silicon channel, gate metal or fixed charge, and the layer was put at the interface by hand. The potentials have no explicit long-range electrostatics. PET-MAD's energies favour large dipoles more than r²SCAN's do, so it probably exaggerates differences between layers. The slab's free faces can set its gap. The melt's height is fixed by an assumed volume for each oxide, which the added thickness mostly repeats.", "note": "This is one small glass. Its step scatters from glass to glass by 0.6 to 1.2 V, depending on the layer, so only the mean of many is a prediction. A state's shares are as the DFT code divides it among the atoms, and another division would give other shares.", "zero_of_the_shifts": "The blank only adds HfO₂ to HfO₂, which should shift nothing, yet its vacuum step lies 0.26 ± 0.05 V from that of the stack with no layer, for an unknown cause. So the zero of these shifts is unsure by about that much, and those from the blank were mostly more negative than the measured ones.", "threshold_shift_of_all_cells_V": {"mean": -1.067, "standard_error": 0.08, "cells": 127, "mean_from_the_stack_with_no_layer": -0.805}, "r2SCAN": {"vacuum_step_hafnia_less_silica_eV": -1.563, "slab_gap_eV": 3.269, "highest_filled_state_shares": {"O": 0.94, "Si": 0.05, "Hf": 0.0, "In": 0.0, "Sr": 0.01}, "lowest_empty_state_shares": {"O": 0.6, "Si": 0.04, "Hf": 0.04, "In": 0.21, "Sr": 0.1}, "threshold_shift_V": -0.44, "largest_force_left_eV_per_angstrom": 0.052, "dopants": {"In": {"effective_coordination_number": 4.28, "oxygen_bond_angstrom": 2.091, "share_of_its_oxygens_on_Si": 0.57, "share_of_its_oxygens_on_Hf": 0.29}, "Sr": {"effective_coordination_number": 5.15, "oxygen_bond_angstrom": 2.554, "share_of_its_oxygens_on_Si": 0.64, "share_of_its_oxygens_on_Hf": 0.44}}, "Si_O_Si_bridges": 41, "oxygens_on_one_Si": 14, "O_O_bonds": 0}, "structure_from_the_learned_potentials": {"cell_angstrom": [10.5, 10.5, 30.0], "elements": "O O Si O Si Si Si O O O O Si O O O O O O O Si O Si O Si O Si Si O O Si O Si O O O O O Si O O Si O Si Si O O Si O O O O Si Si O O O Si O Si O O O O O O O O Si O Si Si O Hf O O Hf O Hf O O Hf O Hf O O O O O Hf Hf O O Hf O O O O Hf O O Hf O O O O O O O Hf Hf O O O O Hf O Hf O Hf Hf O O Hf Hf Hf O O Hf O O Hf O Hf O O O O Hf O Hf O O O O O O O In O O O Sr O Sr Sr In Sr O Sr Sr O", "tags": "01110001101101101001010101101101101111000100010111111011000110001001110122111111122221211221121121211211112212212122222112221121222221112211212111111111111111111", "positions_angstrom": [[1.367, 3.552, 9.342], [1.888, 3.139, 11.922], [6.719, 5.097, 9.88], [6.82, 0.954, 14.217], [2.68, 0.043, 7.547], [1.785, 3.06, 7.846], [7.221, 2.867, 6.231], [4.852, 0.213, 15.787], [6.61, 8.802, 11.634], [1.906, 1.447, 7.779], [7.19, 0.873, 11.582], [5.088, 8.627, 12.204], [5.672, 4.278, 8.934], [2.2, 7.583, 13.527], [4.818, 7.299, 13.129], [3.459, 10.0, 8.893], [4.864, 9.866, 13.229], [0.466, 3.497, 6.92], [2.461, 7.602, 8.872], [1.798, 4.267, 13.097], [6.526, 1.433, 5.829], [4.709, 5.058, 15.92], [8.234, 2.994, 7.583], [7.542, 9.928, 10.884], [9.153, 5.465, 6.853], [3.464, 6.612, 13.676], [10.256, 1.174, 17.261], [6.089, 9.77, 7.063], [9.112, 9.749, 11.161], [7.891, 1.372, 12.998], [8.081, 5.749, 9.171], [0.177, 10.121, 10.958], [9.911, 3.377, 11.124], [5.876, 3.805, 6.444], [1.528, 3.77, 14.584], [1.026, 9.603, 12.248], [3.214, 5.149, 12.956], [0.846, 2.769, 10.713], [10.291, 7.312, 8.166], [7.688, 7.738, 7.641], [4.943, 3.433, 7.754], [10.21, 1.504, 18.893], [8.811, 6.591, 7.974], [9.366, 3.856, 6.701], [3.839, 0.305, 6.399], [3.955, 8.557, 11.034], [5.399, 0.698, 6.796], [0.616, 1.165, 10.624], [8.635, 5.42, 12.291], [5.912, 5.864, 10.982], [10.404, 2.414, 16.296], [9.828, 6.041, 13.183], [8.538, 3.898, 11.723], [5.242, 8.067, 8.853], [7.363, 3.775, 10.658], [0.674, 5.341, 12.672], [3.756, 8.474, 9.425], [8.5, 3.417, 5.311], [6.584, 8.789, 8.231], [4.391, 1.956, 13.798], [10.026, 7.631, 13.012], [1.533, 9.385, 7.25], [3.312, 3.668, 7.544], [7.314, 9.8, 9.28], [9.277, 0.767, 13.369], [0.505, 9.265, 9.643], [5.182, 1.82, 7.986], [0.86, 8.524, 13.444], [7.916, 3.021, 12.974], [5.156, 0.629, 14.237], [1.046, 8.33, 8.429], [0.551, 9.039, 14.921], [8.432, 9.717, 23.155], [4.934, 0.653, 24.682], [6.576, 9.404, 18.977], [1.54, 0.221, 19.361], [4.263, 3.596, 16.344], [4.939, 5.501, 19.244], [3.21, 6.752, 18.899], [4.912, 9.459, 21.018], [10.199, 2.864, 20.568], [10.18, 5.585, 22.873], [1.428, 4.466, 23.158], [3.182, 0.329, 22.87], [3.18, 5.577, 22.864], [3.239, 9.425, 18.962], [10.182, 0.334, 22.862], [6.778, 6.656, 19.006], [1.488, 5.453, 19.189], [6.682, 7.053, 24.255], [1.43, 0.651, 24.683], [1.295, 5.637, 17.176], [4.904, 0.264, 19.485], [1.427, 3.093, 24.633], [1.134, 0.282, 17.237], [6.575, 1.398, 18.886], [4.927, 3.095, 24.637], [8.465, 5.43, 19.222], [3.18, 3.051, 22.677], [1.424, 1.686, 20.745], [6.673, 2.836, 20.544], [8.429, 5.905, 24.689], [3.253, 1.435, 18.984], [8.461, 6.89, 20.823], [4.943, 6.931, 20.738], [1.446, 4.188, 21.014], [10.18, 8.308, 22.676], [6.681, 8.306, 22.672], [6.725, 7.998, 20.547], [10.182, 7.055, 24.261], [4.931, 5.904, 24.678], [8.424, 1.655, 20.641], [10.182, 3.058, 22.675], [3.199, 4.232, 19.083], [3.182, 7.05, 24.251], [3.181, 8.302, 22.668], [10.183, 1.801, 24.256], [6.683, 0.334, 22.865], [6.682, 1.799, 24.26], [3.186, 2.876, 20.556], [10.251, 4.194, 19.094], [8.432, 0.652, 24.683], [1.431, 9.716, 23.154], [3.182, 1.8, 24.261], [10.156, 8.012, 20.544], [4.957, 4.206, 20.987], [8.431, 8.347, 24.628], [3.181, 8.033, 20.521], [4.93, 8.345, 24.626], [8.433, 3.093, 24.63], [4.931, 4.462, 23.158], [6.682, 5.581, 22.866], [8.432, 4.468, 23.16], [1.418, 6.929, 20.674], [10.208, 9.448, 19.095], [8.369, 9.44, 20.944], [1.433, 8.345, 24.627], [4.932, 9.716, 23.154], [4.946, 1.682, 20.879], [8.343, 0.155, 19.271], [1.433, 5.904, 24.684], [1.51, 9.45, 20.984], [6.676, 3.055, 22.679], [9.505, 5.715, 14.748], [6.62, 4.09, 18.979], [5.269, 5.876, 17.198], [3.728, 6.22, 15.235], [7.58, 6.01, 15.754], [6.042, 4.829, 14.933], [8.411, 4.185, 20.953], [8.523, 4.811, 17.127], [5.415, 3.978, 12.531], [7.267, 7.952, 15.742], [6.62, 2.69, 16.746], [8.67, 9.642, 14.934], [0.036, 4.443, 16.144], [0.877, 8.082, 17.089], [10.084, 6.754, 18.887], [5.305, 8.395, 16.854], [2.729, 1.9, 15.745], [8.812, 0.404, 17.138]]}, "structure_after_r2SCAN": {"cell_angstrom": [10.5, 10.5, 30.0], "elements": "O O Si O Si Si Si O O O O Si O O O O O O O Si O Si O Si O Si Si O O Si O Si O O O O O Si O O Si O Si Si O O Si O O O O Si Si O O O Si O Si O O O O O O O O Si O Si Si O Hf O O Hf O Hf O O Hf O Hf O O O O O Hf Hf O O Hf O O O O Hf O O Hf O O O O O O O Hf Hf O O O O Hf O Hf O Hf Hf O O Hf Hf Hf O O Hf O O Hf O Hf O O O O Hf O Hf O O O O O O O In O O O Sr O Sr Sr In Sr O Sr Sr O", "tags": "01110001101101101001010101101101101111000100010111111011000110001001110122111111122221211221121121211211112212212122222112221121222221112211212111111111111111111", "positions_angstrom": [[1.367, 3.552, 9.342], [1.942, 3.153, 11.886], [6.725, 5.098, 9.872], [6.878, 0.967, 14.2], [2.68, 0.043, 7.547], [1.785, 3.06, 7.846], [7.221, 2.867, 6.231], [4.892, 0.219, 15.743], [6.655, 8.824, 11.625], [1.906, 1.447, 7.779], [7.23, 0.9, 11.571], [5.132, 8.656, 12.178], [5.672, 4.278, 8.934], [2.278, 7.602, 13.477], [4.901, 7.34, 13.115], [3.459, 10.0, 8.893], [4.896, 9.91, 13.175], [0.466, 3.497, 6.92], [2.461, 7.602, 8.872], [1.865, 4.34, 13.0], [6.526, 1.433, 5.829], [4.819, 5.083, 15.831], [8.234, 2.994, 7.583], [7.576, 9.951, 10.875], [9.153, 5.465, 6.853], [3.546, 6.634, 13.617], [10.438, 1.249, 17.154], [6.089, 9.77, 7.063], [9.145, 9.78, 11.16], [7.938, 1.406, 12.982], [8.081, 5.749, 9.171], [0.211, 10.144, 10.948], [9.932, 3.356, 11.133], [5.876, 3.805, 6.444], [1.613, 3.896, 14.502], [1.095, 9.645, 12.222], [3.287, 5.199, 12.854], [0.869, 2.772, 10.71], [10.291, 7.312, 8.166], [7.688, 7.738, 7.641], [4.943, 3.433, 7.754], [10.404, 1.583, 18.781], [8.811, 6.591, 7.974], [9.366, 3.856, 6.701], [3.839, 0.305, 6.399], [3.976, 8.571, 11.029], [5.399, 0.698, 6.796], [0.662, 1.173, 10.595], [8.689, 5.456, 12.208], [5.919, 5.866, 10.969], [10.604, 2.502, 16.211], [9.903, 6.077, 13.072], [8.562, 3.917, 11.699], [5.242, 8.067, 8.853], [7.386, 3.776, 10.635], [0.744, 5.394, 12.522], [3.756, 8.474, 9.425], [8.5, 3.417, 5.311], [6.584, 8.789, 8.231], [4.471, 1.976, 13.748], [10.105, 7.669, 12.934], [1.533, 9.385, 7.25], [3.312, 3.668, 7.544], [7.314, 9.8, 9.28], [9.339, 0.836, 13.35], [0.505, 9.265, 9.643], [5.182, 1.82, 7.986], [0.941, 8.54, 13.392], [7.937, 3.058, 12.96], [5.217, 0.641, 14.204], [1.046, 8.33, 8.429], [0.64, 9.053, 14.871], [8.627, 9.801, 23.028], [5.129, 0.737, 24.556], [6.764, 9.488, 18.857], [1.727, 0.314, 19.252], [4.38, 3.625, 16.27], [5.128, 5.578, 19.14], [3.402, 6.855, 18.759], [5.097, 9.547, 20.889], [10.385, 2.952, 20.442], [10.374, 5.669, 22.747], [1.622, 4.55, 23.032], [3.377, 0.413, 22.744], [3.375, 5.66, 22.738], [3.425, 9.508, 18.824], [10.377, 0.418, 22.736], [6.955, 6.745, 18.884], [1.674, 5.535, 19.073], [6.876, 7.136, 24.129], [1.624, 0.735, 24.557], [1.47, 5.714, 17.068], [5.092, 0.358, 19.361], [1.622, 3.177, 24.507], [1.315, 0.358, 17.123], [6.764, 1.486, 18.768], [5.121, 3.179, 24.51], [8.647, 5.524, 19.1], [3.374, 3.135, 22.55], [1.606, 1.774, 20.636], [6.865, 2.918, 20.421], [8.624, 5.989, 24.563], [3.434, 1.524, 18.886], [8.642, 6.972, 20.703], [5.128, 7.018, 20.62], [1.628, 4.276, 20.884], [10.375, 8.392, 22.55], [6.875, 8.39, 22.546], [6.91, 8.083, 20.423], [10.376, 7.139, 24.135], [5.126, 5.987, 24.552], [8.616, 1.736, 20.517], [10.377, 3.142, 22.549], [3.389, 4.322, 18.976], [3.377, 7.134, 24.125], [3.376, 8.386, 22.542], [10.377, 1.885, 24.13], [6.877, 0.418, 22.739], [6.877, 1.883, 24.134], [3.371, 2.958, 20.438], [10.434, 4.272, 18.958], [8.627, 0.735, 24.556], [1.626, 9.8, 23.028], [3.376, 1.884, 24.135], [10.337, 8.097, 20.42], [5.148, 4.291, 20.868], [8.625, 8.431, 24.502], [3.371, 8.123, 20.394], [5.125, 8.428, 24.5], [8.628, 3.177, 24.504], [5.125, 4.546, 23.032], [6.877, 5.665, 22.74], [8.626, 4.552, 23.034], [1.609, 7.021, 20.543], [10.404, 9.533, 18.982], [8.561, 9.522, 20.82], [1.628, 8.429, 24.501], [5.127, 9.8, 23.028], [5.139, 1.766, 20.758], [8.524, 0.238, 19.153], [1.628, 5.988, 24.558], [1.711, 9.541, 20.862], [6.871, 3.138, 22.553], [9.594, 5.741, 14.632], [6.797, 4.172, 18.863], [5.427, 5.905, 17.083], [3.803, 6.224, 15.171], [7.669, 6.059, 15.62], [6.13, 4.851, 14.822], [8.601, 4.269, 20.825], [8.662, 4.907, 17.016], [5.433, 3.938, 12.462], [7.313, 7.993, 15.632], [6.74, 2.758, 16.62], [8.774, 9.657, 14.892], [0.156, 4.544, 16.074], [1.181, 8.165, 17.005], [10.264, 6.842, 18.769], [5.373, 8.427, 16.798], [2.794, 1.988, 15.616], [8.99, 0.491, 17.03]]}, "run_times": ["melt and quench of 2 cells with the learned potential PET-MAD, 64 runs (161 atoms): 3,834 to 8,552 s each on 4 vCPUs (AMD EPYC).", "r²SCAN relaxation, 128 runs (161 atoms): 103 to 1,333 s each on 16 vCPUs (AMD EPYC, Intel Xeon).", "HSE06 single point, 4 runs (161 atoms): 414 to 574 s each on 16 vCPUs (AMD EPYC)."]}